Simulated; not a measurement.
{"formula": "Bi3ScO6", "space_group": "P2_1/c", "property": "lattice thermal conductivity", "of": {"temperature_K": 300}, "method": {"name": "harmonic phonons by finite displacements in r²SCAN", "program": "Our DFT code for the forces and phonopy 4.13 for the interpolation, with our own scripts for the force constants and sums", "known_error": "In our tests of r²SCAN, 11 of 136 crystals with a measured structure had an imaginary mode, and in 7 crystals whose lowest mode was at 20i to 73i cm⁻¹, VASP's lay within 9 cm⁻¹ of it."}, "notes": ["Wavevectors q are in the reciprocal axes of the conventional cell.", "The vibrations are calculated without spin–orbit coupling, which can shift them with such heavy atoms.", "The remaining notes are on the crystal's structure and ground state.", "With spin–orbit coupling a gap in r²SCAN is usually too narrow, so it needn't be nearer the real one than the gap without."], "caution": "Some of these results are doubtful; see the notes after them.", "values": {"conductivity_W_per_m_K": null}, "structure": {"cell": {"a": 5.677, "b": 6.205, "c": 10, "beta": 123.83}, "sites": [["Bi", "2a", 0, 0, 0], ["Bi", "4e", 0.2321, 0.0329, 0.7446], ["Sc", "2d", 0.5, 0, 0.5], ["O", "4e", 0.1209, 0.1641, 0.4425], ["O", "4e", 0.2793, 0.6994, 0.4275], ["O", "4e", 0.4105, 0.0567, 0.2653]], "relaxed_in": "r²SCAN", "starting_structure": "a calculated one from the Alexandria database"}, "ground_state": {"method": "r²SCAN", "program": "our DFT code", "energy_above_hull_meV_per_atom": 72, "magnetic_order": "none"}, "notes_on_the_results": {"notes": ["No conductivity was calculated, since the Boltzmann equation needs every phonon to be real.", "There are imaginary modes at 1 of the 8 wavevectors that were calculated. The lowest calculated mode is 27i cm⁻¹ at q = (1/2, 1/2, 1/2). It has 91% of its kinetic energy on Bi. Bi moves furthest. So the crystal would distort at 0 K, unless zero-point motion prevents it. Heat can make such a structure stable, which harmonic phonons can't show.", "The remaining notes are on the crystal's structure and ground state.", "Another structure of this formula, one from Alexandria in space group R-3, lies 13 meV per atom below the crystal.", "Without spin–orbit coupling, a wide gap in r²SCAN of an oxide of Bi is typically within about 10% of the measured edge of absorption."]}, "run_times": {"this_property": ["Our DFT code, r²SCAN single point (20 atoms, 64 k-points): 25 s on 4 vCPUs (AMD EPYC).", "Our DFT code, r²SCAN single point, 145 runs: from 8 s (20 atoms, 64 k-points) to 60 s (40 atoms, 32 k-points) on 16 vCPUs (AMD EPYC), summing to 71 min.", "Our DFT code, r²SCAN DFPT permittivity and Born charges with their ground state (20 atoms, 60 k-points, further k-points of its own for the field's response): 24 s on 16 vCPUs (AMD EPYC).", "phonopy, phonon spectrum and thermal properties from given force constants (20 atoms): 6 s on 4 vCPUs (AMD EPYC).", "phonopy, phonon density of states from given force constants (20 atoms): 3 s on 4 vCPUs (AMD EPYC).", "Together these used 19 vCPU-hours."]}}